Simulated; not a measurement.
{"fragment": "N2", "formula": "N2", "face": "Ti₅Si₃(0001)", "about": "Part of a network of reactions for the thermal atomic layer deposition of Ti5Si3 on itself. The slab was cut from the crystal at rev-vdW-DF2's lattice (a = 7.444, c = 5.105 Å), and is 7.7 Å thick, with its lowest 53% of atoms held and Si and Ti outermost. In rev-vdW-DF2 it had the lowest surface energy of 13 endings of 3 low-index faces that aren't polar, each in its smallest cell, at chemical potentials midway between those of the film's equilibria with its two neighbouring solids. It's a magnet in rev-vdW-DF2, with up to 0.3 μB on an atom, and the learned potentials that proposed its structures take no spin. In rev-vdW-DF2's tests of this slab with Cl, CO and an adatom, a finer k-mesh than the energies' moved an energy of adsorption by up to 0.005 eV (0.2%), and more held layers by 0.08 eV (3.8%), where the percentages are of those energies' mean size. The moments lie in the slab's held underside, and the calculated crystal has none. They vary by a few μB a cell with the method and the k-mesh, at little cost in energy. r²SCAN+rVV10 would make the clean slab a stronger magnet, and 10 meV an atom lower than without spin, but that state isn't used.", "method": "Plane-wave PAW DFT. rev-vdW-DF2 made the structures and vibrations, from starts that learned potentials proposed, and r²SCAN+rVV10, optB88-vdW and RPBE are single points on those structures. optB88-vdW is close kin to rev-vdW-DF2, so their agreement shows little, and RPBE has no dispersion, so it binds large fragments too weakly. A star marks what is adsorbed. Each fragment is alone in its cell on a clean face, where a film that grows is crowded and rough. Energies are electronic, with no zero-point energy unless they say so. The slab is Ti54Si36, with its lowest 48 atoms held, in a cell of 1.44 nm² by 25 Å, with a dipole correction. Its k-mesh is 2×2 shifted for structures and 3×3 shifted for energies, which are extrapolated from a Gaussian smearing of 0.2 eV. Each energy had a search for lower electronic states. rev-vdW-DF2's also tested for a magnet, and the other methods have spin only where it found one. Free molecules and solids were relaxed in rev-vdW-DF2 too, in cells and meshes of their own, and each method has one cutoff for them and the slab. Atoms count as bonded within 1.22 times the sum of their covalent radii plus 0.1 Å, and hollows of different stacking aren't told apart. Wavenumbers are with the slab held still, so by the reduced mass the stretch of a bond to one of its atoms is too low, by up to about half where that atom is much the lighter.", "search": "The learned potential PET-MAD relaxed 40 starts, which were made by docking it at random sites. It then tried 16 changes to the lowest. Another learned potential relaxed 48 more starts. DFT relaxed 2 of the proposed structures.", "known_errors": ["Against 9 binding energies of H, O and small molecules on Ru, Rh and Ir, derived from measurements, the mean absolute error was 0.33 eV (29% of the mean size) in rev-vdW-DF2, 0.49 (43%) in r²SCAN+rVV10, 0.33 (29%) in optB88-vdW and 0.29 (25%) in RPBE. In rev-vdW-DF2, all of them were too strong. RPBE's error is mostly that of NH₃ and two alkanes, which it binds too weakly or not at all. In rev-vdW-DF2, 7 differences between them of over 0.2 eV (0.61 on average) were 25% off, and 100% had the right sign. So rev-vdW-DF2 missed our pass mark (0.2 eV and 25%, with differences under 50% off and 85% right in sign). Trends between faces are barely tested. No measured case had a halogen, a precursor or a large ligand, or was on Mo or a compound.", "A random 75 early fragments were searched again, about three times as hard and from another seed. In rev-vdW-DF2 that found a state over 0.1 eV lower (3% of a mean formation energy) in 6 of them, by at most 0.8 eV. The larger ones among them had had about 50 to 65 starts on PET-MAD, where later ones have 112."], "adsorption_energy_eV": {"reaction": "N2(g) → N2*", "rev-vdW-DF2": -2.48, "r²SCAN+rVV10": -2.58, "optB88-vdW": -2.37, "RPBE": -1.49, "range": "1.09 eV, 49% of their mean size (0.21 eV without RPBE)", "signs": "agree"}, "formation_energy_eV": {"reaction": "2 NH3(g) → N2* + 3 H2(g)", "rev-vdW-DF2": -0.8, "r²SCAN+rVV10": -0.59, "optB88-vdW": -0.83, "RPBE": 0.12, "range": "0.95 eV, 162% of their mean size (0.24 eV without RPBE)", "signs": "differ, but only by RPBE's"}, "desorption": {"about": "Whole, by detailed balance with an ideal gas, assuming that every collision sticks with no barrier, on 15 sites a nm². It may react sooner. The adsorbate's atoms vibrate harmonically on a rigid slab, with imaginary modes and those under 50 cm⁻¹ raised to that, which understates the entropy of what is loosely bound.", "°C": [200, 300, 400], "rev-vdW-DF2_zero_point_change_on_adsorbing_eV": 0.04, "free_energy_of_adsorption_at_10_Pa_eV": {"rev-vdW-DF2": [-1.29, -1.04, -0.8], "r²SCAN+rVV10": [-1.39, -1.14, -0.89], "optB88-vdW": [-1.18, -0.93, -0.69], "RPBE": [-0.3, -0.05, 0.2]}, "log10_rate_constant_per_s": {"rev-vdW-DF2": [-9.6, -5.0, -1.9], "r²SCAN+rVV10": [-10.6, -5.9, -2.6], "optB88-vdW": [-8.4, -4.1, -1.0], "RPBE": [1.0, 3.7, 5.6], "range": [11.6, 9.6, 8.2], "range_without_RPBE": [2.2, 1.8, 1.6]}}, "in_rev-vdW-DF2": {"bonded": "N to 3 Ti; N to 1 Si and 2 Ti", "bonds_to_the_slab_Å": {"N1–Ti(s)": [1.9, 2.09, 2.09], "N2–Si(s)": [2.04], "N2–Ti(s)": [2.1, 2.1]}, "own_bonds_Å": {"N1–N2": 1.35}, "bader_charge_e": -1.85, "bader_charges_e": {"N1": -0.95, "N2": -0.9}, "work_function_eV": {"clean": 4.54, "with_it": 4.68}, "d_band_centre_of_the_bonded_atoms_when_clean_eV": 0.95, "moment_of_the_cell_μB": {"clean": 2.07, "with_it": 0.65}, "largest_move_of_a_slab_atom_Å": 0.27, "wavenumbers_cm-1": "274 324 414 419 446 1053", "poses_and_their_eV_above_it_on_the_structures_mesh": [["N to 3 Ti; N to 1 Si and 2 Ti", 0.0], ["N to 1 Ti", 1.73]], "structure_Å": "N1 0.00 0.00 0.85; N2 0.00 1.31 1.18; Ti(s) 0.00 -1.61 -0.16; Ti(s) -1.58 0.92 -0.16; Ti(s) 1.58 0.92 -0.16; Si(s) 0.00 2.91 -0.08"}, "doubts": ["Some of these results are doubtful; see the notes after them."], "notes_on_the_results": {"doubts": ["It has no spin in r²SCAN+rVV10, which would make the slab a stronger magnet. Its energy includes rev-vdW-DF2's change with spin less the clean slab's, of -0.01 eV.", "It had the program's warning on its electronic state: unconfirmed state."]}, "run_times": ["a search for a fragment's poses with the learned potential PET-MAD (92 atoms): 186 s on 16 vCPUs (Intel Xeon).", "relaxations with a learned potential, and not DFT (92 atoms): 8 s on one shared H100.", "rev-vdW-DF2 relaxation of a slab, 3 runs (90 to 92 atoms): 360 to 1,768 s each on 16 vCPUs (AMD EPYC, Intel Xeon).", "rev-vdW-DF2 single point on a slab, with a search for lower electronic states, 5 runs (90 to 92 atoms): 38 to 9,352 s each on 16 vCPUs (AMD EPYC, Intel Xeon).", "r²SCAN+rVV10 single point on a slab, with a search for lower electronic states, 2 runs (90 to 92 atoms): 290 to 334 s each on 16 vCPUs (Intel Xeon).", "optB88-vdW single point on a slab, with a search for lower electronic states, 2 runs (90 to 92 atoms): 889 to 3,084 s each on 16 vCPUs (AMD EPYC, Intel Xeon).", "RPBE single point on a slab, with a search for lower electronic states, 2 runs (90 to 92 atoms): 1,175 to 1,912 s each on 16 vCPUs (AMD EPYC, Intel Xeon).", "rev-vdW-DF2 force constants of an adsorbate by finite differences in the DFT code (92 atoms): 483 s on 16 vCPUs (AMD EPYC)."]}